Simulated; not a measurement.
{"formula": "Zn5TeSe4", "space_group": "I-4m2", "property": "infrared spectrum", "method": {"name": "r²SCAN, from the harmonic vibrations at Γ and the Born charges", "program": "dft", "known_error": "In our tests of r²SCAN on 200 measured infrared and Raman lines of 41 crystals, half of the frequencies were within 1.6% and nine in ten within 7%, soft ones worst, but no intensity was compared with a measurement."}, "notes": ["By symmetry, the optical modes are 4A1, seen in Raman spectra alone; and 5B2 + 9E, seen in both Raman and infrared spectra.", "Only a few kinds of bond are examined in naming a mode's motion, so it may also stretch others.", "The lines are at their harmonic, transverse frequencies. Stability away from Γ wasn't calculated. Intensities are areas, averaged over directions and for a mole of the formula as it's written. A relative one has the largest as 100, and is null where symmetry forbids the line. Brackets give the direction of the field that is absorbed. Only the main shares of the kinetic energy are given.", "The values leave out spin–orbit coupling.", "The remaining notes are on the crystal's structure and ground state.", "The gap in r²SCAN is typically 20 to 30% too narrow, by our tests.", "With spin–orbit coupling a gap in r²SCAN is usually too narrow, so it needn't be nearer the real one than the gap without."], "structure": {"cell": {"a": 4.078, "c": 28.681}, "sites": [["Zn", "2a", 0, 0, 0], ["Zn", "4e", 0, 0, 0.1937], ["Zn", "4e", 0, 0, 0.4033], ["Te", "2c", 0, 0.5, 0.25], ["Se", "4f", 0, 0.5, 0.0483], ["Se", "4f", 0, 0.5, 0.6451]], "relaxed_in": "r²SCAN", "starting_structure": "a calculated one from the Materials Project"}, "values": {"infrared_active_lines": 14, "strongest_line_cm-1": 200, "its_intensity_km_per_mol": 695, "total_intensity_km_per_mol": 1696, "highest_polar_longitudinal_frequency_cm-1": 239, "lines": [{"frequency_cm-1": 48, "symmetry": "E (⊥ c)", "relative_intensity": 0, "raman_active": true, "kinetic_energy": "Zn 46%, Te 31%, Se 23%"}, {"frequency_cm-1": 53, "symmetry": "E (⊥ c)", "relative_intensity": 0, "raman_active": true, "kinetic_energy": "Zn 52%, Se 42%"}, {"frequency_cm-1": 66, "symmetry": "E (⊥ c)", "relative_intensity": 0, "raman_active": true, "kinetic_energy": "Zn 59%, Se 35%"}, {"frequency_cm-1": 72, "symmetry": "E (⊥ c)", "relative_intensity": 0, "raman_active": true, "kinetic_energy": "Zn 62%, Se 37%"}, {"frequency_cm-1": 86, "symmetry": "B2 (∥ c)", "relative_intensity": 0, "raman_active": true, "kinetic_energy": "Zn 39%, Te 31%, Se 30%"}, {"frequency_cm-1": 92, "symmetry": "A1", "relative_intensity": null, "raman_active": true, "kinetic_energy": "Se 54%, Zn 46%"}, {"frequency_cm-1": 157, "symmetry": "B2 (∥ c)", "relative_intensity": 0, "raman_active": true, "kinetic_energy": "Se 39%, Zn 34%, Te 27%"}, {"frequency_cm-1": 165, "symmetry": "A1", "relative_intensity": null, "raman_active": true, "kinetic_energy": "Se 57%, Zn 43%"}, {"frequency_cm-1": 187, "symmetry": "E (⊥ c)", "relative_intensity": 15, "raman_active": true, "kinetic_energy": "Zn 61%, Te 38%", "motion": "stretches Zn–Te"}, {"frequency_cm-1": 197, "symmetry": "B2 (∥ c)", "relative_intensity": 71, "raman_active": true, "kinetic_energy": "Zn 61%, Se 28%", "motion": "stretches Zn–Se"}, {"frequency_cm-1": 197, "symmetry": "E (⊥ c)", "relative_intensity": 47, "raman_active": true, "kinetic_energy": "Se 53%, Zn 46%", "motion": "stretches Zn–Se"}, {"frequency_cm-1": 200, "symmetry": "E (⊥ c)", "relative_intensity": 100, "raman_active": true, "kinetic_energy": "Zn 51%, Se 48%", "motion": "stretches Zn–Se"}, {"frequency_cm-1": 202, "symmetry": "E (⊥ c)", "relative_intensity": 1, "raman_active": true, "kinetic_energy": "Se 57%, Zn 43%", "motion": "stretches Zn–Se"}, {"frequency_cm-1": 205, "symmetry": "E (⊥ c)", "relative_intensity": 1, "raman_active": true, "kinetic_energy": "Se 62%, Zn 38%", "motion": "stretches Zn–Se"}, {"frequency_cm-1": 206, "symmetry": "B2 (∥ c)", "relative_intensity": 8, "raman_active": true, "kinetic_energy": "Zn 67%, Se 24%", "motion": "stretches Zn–Se"}, {"frequency_cm-1": 213, "symmetry": "A1", "relative_intensity": null, "raman_active": true, "kinetic_energy": "Zn 57%, Se 43%"}, {"frequency_cm-1": 230, "symmetry": "B2 (∥ c)", "relative_intensity": 0, "raman_active": true, "kinetic_energy": "Zn 56%, Se 37%", "motion": "stretches Zn–Se"}, {"frequency_cm-1": 235, "symmetry": "A1", "relative_intensity": null, "raman_active": true, "kinetic_energy": "Zn 55%, Se 45%", "motion": "stretches Zn–Se"}]}, "ground_state": {"method": "r²SCAN", "program": "dft", "energy_above_hull_meV_per_atom": 15, "magnetic_order": "none"}, "notes_on_the_results": {"notes": ["The Born charges, as means over directions and each element's atoms, are 2.06 for Zn, −1.75 for Te and −2.14 for Se."]}, "run_times": {"this_property": ["r²SCAN DFPT Γ-point phonons, permittivity and Born charges with their ground state (10 atoms, 81 k-points, 392-point k-mesh for the density and further k-points of its own for the field's response): 68 s on 16 vCPUs (AMD EPYC)."]}}